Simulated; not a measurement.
{"formula": "Ca2LaScSe4", "space_group": "P2/m", "property": "electric field gradients and quadrupole couplings", "method": {"name": "r²SCAN+rVV10", "program": "dft", "known_error": "In our tests on 74 crystals, 83 quadrupole couplings of various elements lay typically 10% from the measured ones, and within 25% four times in five, though small ones can be far off."}, "notes": ["The gradients are for atoms at rest. Vzz is the tensor's principal value of largest size. A coupling is the size of eQVzz/h, for the isotope's tabulated quadrupole moment Q (Stone, IAEA, INDC(NDS)-0833, 2021). A site's number counts its element's sites in the structure's order."], "caution": "Some of these results are doubtful; see the notes after them.", "values": {"sites": {"Ca1": {"Vzz_1e21_V_per_m2": 0.18, "asymmetry": 0.64, "isotope": "43Ca", "quadrupole_coupling_size_MHz": 0.18, "highest_NQR_line_MHz": 0.037}, "Ca2": {"Vzz_1e21_V_per_m2": 0.35, "asymmetry": 0.03, "isotope": "43Ca", "quadrupole_coupling_size_MHz": 0.346, "highest_NQR_line_MHz": 0.074}, "La": {"Vzz_1e21_V_per_m2": -1.41, "asymmetry": 0.25, "isotope": "139La", "quadrupole_coupling_size_MHz": 7.04, "highest_NQR_line_MHz": 1.5}, "Sc": {"Vzz_1e21_V_per_m2": -0.34, "asymmetry": 0.78, "Vzz_axis": "along c", "isotope": "45Sc", "quadrupole_coupling_size_MHz": 1.8, "highest_NQR_line_MHz": 0.361}, "Se1": {"Vzz_1e21_V_per_m2": 6.67, "asymmetry": 0.04}, "Se2": {"Vzz_1e21_V_per_m2": -6.64, "asymmetry": 0.02}}}, "structure": {"cell": {"a": 7.122, "b": 4.104, "c": 7.208, "beta": 109.16}, "sites": [["Ca", "1a", 0, 0, 0], ["Ca", "1e", 0.5, 0.5, 0], ["La", "1f", 0, 0.5, 0.5], ["Sc", "1g", 0.5, 0, 0.5], ["Se", "2m", 0.2669, 0, 0.7533], ["Se", "2n", 0.2678, 0.5, 0.2584]], "relaxed_in": "r²SCAN+rVV10", "starting_structure": "a calculated one from the Alexandria database"}, "ground_state": {"method": "r²SCAN+rVV10", "program": "dft", "energy_above_hull_meV_per_atom": 88, "magnetic_order": "none"}, "notes_on_the_results": {"notes": ["At Sc, a coarser mesh of k-points changes the gradient by 12%.", "At Ca1, Ca2, La, Se1 and Se2, a coarser mesh of k-points may change the gradient by up to a quarter, or by 0.04 × 10²¹ V/m² where it is small."]}, "run_times": {"this_property": ["r²SCAN+rVV10 single point with electric field gradients, 2 runs (8 atoms): 24 s (972 k-points) and 40 s (1,920 k-points) on 16 vCPUs (AMD EPYC)."]}}